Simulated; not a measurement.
{"formula": "Sr2Cu2ZnO2S2", "space_group": "I4/mmm", "property": "Seebeck coefficient against doping and temperature", "of": {"carriers": "holes"}, "method": {"name": "Boltzmann equation at a constant relaxation time, on r²SCAN's bands with spin–orbit coupling", "program": "The DFT code and BoltzTraP2 26.3.1", "known_error": "In our only tests with gaps over 1 eV in r²SCAN, on three oxides and TiCoSb, whose gaps reach 2.2 eV, it fell short of all 14 measured coefficients, typically by a third. Our checks add no k-points between the lines that a note describes, so a value can occasionally be off by several times what they show, above all where many bands cross near an edge, as in a supercell."}, "notes": ["Each mass is that of one parabolic band with as many holes and the same conductivity or Seebeck coefficient.", "While one sign of carrier conducts, the coefficient depends on how the relaxation time changes with energy, and not on its length. The second set of values has scattering in proportion to the density of states, which in doped crystals missed measurements by more, nearly always falling short, and sometimes had the wrong sign.", "Doping only moves the Fermi level in the static crystal's bands, which is crude at 10²¹ per cm³. Phonon drag and polarons are left out, and whether the crystal can be so doped or so heated isn't calculated.", "The remaining notes are on the crystal's structure and ground state.", "r²SCAN puts Cu's and Ag's filled d levels too high, so such a compound's gap is typically 0.6 to 1.1 eV too narrow, and can close."], "caution": "Some of these results are doubtful; see the notes after them.", "structure": {"cell": {"a": 3.99, "c": 17.769}, "sites": [["Sr", "4e", 0, 0, 0.4081], ["Cu", "4d", 0, 0.5, 0.25], ["Zn", "2a", 0, 0, 0], ["O", "4c", 0, 0.5, 0], ["S", "4e", 0, 0, 0.1737]], "relaxed_in": "r²SCAN", "starting_structure": "a calculated one from the Materials Project"}, "values": {"net_doping_per_cm3": [1e+18, 1e+19, 1e+20, 1e+21], "seebeck_coefficient_microvolt_per_K": {"300 K": [522, 324, 129, 49], "600 K": [588, 390, 194, 85], "900 K": [643, 446, 253, 118]}, "seebeck_coefficient_with_scattering_by_density_of_states_microvolt_per_K": {"300 K": [521, 322, 127, -61], "600 K": [572, 373, 173, -28], "900 K": [589, 401, 201, 8]}, "seebeck_coefficient_by_axis_microvolt_per_K": {"a": {"300 K": [522, 324, 129, 49], "600 K": [588, 390, 194, 84], "900 K": [643, 446, 253, 118]}, "c": {"300 K": [null, null, null, 191], "600 K": [1115, 914, 684, 293], "900 K": [456, 837, 631, 347]}}, "conductivity_over_relaxation_time_1e18_per_ohm_m_s": {"300 K": [0.039, 0.39, 3.8, 29], "600 K": [0.038, 0.38, 3.7, 28], "900 K": [0.034, 0.34, 3.4, 26]}, "conductivity_over_relaxation_time_by_axis_1e18_per_ohm_m_s": {"a": {"300 K": [0.058, 0.58, 5.8, 44], "600 K": [0.056, 0.56, 5.6, 42], "900 K": [0.052, 0.51, 5.0, 39]}, "c": {"300 K": [null, null, null, 0.089], "600 K": [9.1e-06, 9.4e-05, 0.0014, 0.16], "900 K": [9.9e-05, 0.00074, 0.0089, 0.27]}}, "undoped_seebeck_coefficient_microvolt_per_K": {"600 K": -521, "900 K": -359}, "undoped_seebeck_coefficient_with_scattering_by_density_of_states_microvolt_per_K": {"600 K": -1025, "900 K": -691}, "undoped_seebeck_coefficient_by_axis_microvolt_per_K": {"a": {"600 K": -289, "900 K": -194}, "c": {"600 K": -1161, "900 K": -810}}, "undoped_conductivity_over_relaxation_time_1e18_per_ohm_m_s": {"600 K": 2.1e-05, "900 K": 0.0021}, "undoped_conductivity_over_relaxation_time_by_axis_1e18_per_ohm_m_s": {"a": {"600 K": 2.3e-05, "900 K": 0.0023}, "c": {"600 K": 1.6e-05, "900 K": 0.0017}}, "undoped_carriers_of_each_sign_per_cm3": {"600 K": 140000000000000.0, "900 K": 1.5e+16}, "fermi_level_below_the_valence_band_top_eV": {"300 K": [-0.1, -0.04, 0.04, 0.3], "600 K": [-0.25, -0.13, 0.01, 0.27], "900 K": [-0.41, -0.23, -0.04, 0.23]}, "conductivity_mass_in_electron_masses": {"300 K": [0.73, 0.73, 0.73, 0.96], "600 K": [0.75, 0.75, 0.76, 1.0], "900 K": [0.82, 0.82, 0.84, 1.1]}, "seebeck_mass_in_electron_masses": {"300 K": [1.2, 1.2, 1.1, 1.7], "600 K": [1.0, 1.0, 0.99, 1.5], "900 K": [1.1, 1.1, 1.1, 1.5]}, "highest_power_factor_over_relaxation_time_1e10_W_per_m_K2_s": {"300 K": 7.1, "600 K": 20, "900 K": 36}, "doping_at_that_power_factor_per_cm3": {"300 K": 1e+21, "600 K": 1e+21, "900 K": 1e+21}, "seebeck_coefficient_at_that_power_factor_microvolt_per_K": {"300 K": 49, "600 K": 85, "900 K": 118}, "with_a_coefficient_of_at_least_100_microvolt_per_K": {"highest_power_factor_over_relaxation_time_1e10_W_per_m_K2_s": {"300 K": 6.8, "600 K": 15}, "doping_at_that_power_factor_per_cm3": {"300 K": 6e+19, "600 K": 2e+20}, "seebeck_coefficient_at_that_power_factor_microvolt_per_K": {"300 K": 167, "600 K": 155}}, "gap_of_these_bands_eV": 1.28}, "ground_state": {"method": "r²SCAN", "program": "dft", "energy_above_hull_meV_per_atom": 76, "magnetic_order": "none"}, "notes_on_the_results": {"notes": ["The bands have a gap of 1.28 eV, against a gap of 1.28 eV without spin–orbit coupling.", "Within 0.3 eV of their top, the valence bands have maxima at the zone-boundary point k = (0.5, 0.5, 0.5) (one valley), at Γ (one valley, 0.26 eV lower) and at Γ (one valley, 0.29 eV lower). Here k is in the reciprocal axes of the conventional cell. Valleys with a barrier of under 15 meV between them count as one. Where two bands cross, the interpolation can make the crossing look like a valley.", "The sums count the calculated bands' states within 1.2 eV of the band edges, with BoltzTraP2's limit on the Fermi function's argument (fd._FD_XMAX) set to 60. For the second set, our script finds the mean squared velocity at each energy in bins of 0.005 meV, on up to eight randomly shifted k-meshes.", "BoltzTraP2 interpolated the bands from 335 k-points that symmetry leaves distinct, and misses further points near the edges by about 1 meV. The crystal's lattice planes lie up to 8.9 Å apart, so each k-point near a band edge was put on a line of 16 across the zone, at right angles to those planes. As a check, the sums were repeated with lines of half as many, and with a Fourier series that is smoother from one line to the next, each time with other random shifts. That changes the given tables of Seebeck coefficients and conductivities by 3% or less, with a coefficient's size taken as at least 86 μV/K and at most 500. Any that it changes by over 5%, or doesn't give, is null, as is an axis's coefficient wherever its conductivity is. So is any mass or power factor that rests on one, or itself changes by over 10%, or whose best doping isn't settled.", "At 900 K and light doping, the undoped crystal's own electrons and holes shrink the second set's values. Those values then hang on the gap.", "The undoped values hang on the gap, and the coefficient above all on the assumption that electrons and holes have the same relaxation time. At 600 and 900 K they hold only for a perfect crystal, since a real one's defects can outnumber so few carriers. At 300 K so few carriers cross the gap that they aren't given.", "The values without an axis are for grains of all orientations side by side. It can conduct under 5% as well along c as it does at best, so the coefficient there is of little use, and a few carriers of the other sign can set it.", "The highest power factor is sought among the dopings of 10¹⁷ to 10²¹ per cm³ that give the coefficient the carriers' own sign, and leave the Fermi level within 0.5 eV of the gap. At 300, 600 and 900 K it is still rising at one of those limits. At 300 and 600 K its coefficient is under 100 μV/K in size, so the carriers' own conduction of heat would leave a poor thermoelectric."]}, "run_times": {"this_property": ["r²SCAN+SOC single point with band energies, 3 runs (9 atoms, 64 k-points): from 10 s (bands at 48 k-points) to 16 s (bands at 77 k-points) on 16 vCPUs (AMD EPYC), summing to 41 s.", "r²SCAN+SOC single point with band energies (9 atoms, 64 k-points, bands at 195 k-points): 2.6 min on 4 vCPUs (Intel Xeon).", "BoltzTraP2, band interpolation and Boltzmann transport, 3 runs (9 atoms, 7 bands): from 13 s (235 irreducible k-points) to 14 s (335 irreducible k-points) on 4 vCPUs (AMD EPYC), summing to 40 s.", "BoltzTraP2, band interpolation and search for valleys (9 atoms, 7 bands, 146 irreducible k-points): 4 s on 4 vCPUs (AMD EPYC).", "Together these used 24 vCPU-minutes."]}}